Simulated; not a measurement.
{"material": "BaTiO₃/Sr₀.₅Pb₀.₅Sn₀.₇₅Ti₀.₂₅O₃ on Sr₀.₅Pb₀.₅Sn₀.₇₅Ti₀.₂₅O₃(001)", "family": "junctions of perovskite oxides", "design": {"substrate": "Sr0.5Pb0.5Sn0.75Ti0.25O3", "face": "001", "first": "BaTiO3", "second": "Sr0.5Pb0.5Sn0.75Ti0.25O3"}, "junction": "BaTiO₃/Sr₀.₅Pb₀.₅Sn₀.₇₅Ti₀.₂₅O₃ on Sr₀.₅Pb₀.₅Sn₀.₇₅Ti₀.₂₅O₃(001)", "structure": "perovskite", "substrate": "Sr₀.₅Pb₀.₅Sn₀.₇₅Ti₀.₂₅O₃", "face": "(001)", "method": {"program": "dft", "version": "0.2.0 for most permittivities and relaxations of superlattices", "settings": "PAW at 520 eV. Each layer is relaxed in r²SCAN as a strained bulk crystal. Its band edges are those of a dielectric-dependent hybrid, which is PBE0 with its share of exact exchange set once to the inverse of the layer's electronic permittivity in r²SCAN. r²SCAN adds the shifts from a finer k-mesh and from spin–orbit coupling. The potentials at the atoms of an r²SCAN superlattice line up the two layers, whose middles are held while the interfaces relax, and the barriers are the mean of its two interfaces'."}, "check_against_measurements": {"summary": "The barrier for holes was compared with five measured junctions (Schafranek et al., 2011; Treske et al., 2015; Baniecki et al., 2017; Kim et al., 2019; Hoffmann et al., 2026), which are too few for a verdict. Two of the five are photoemission values that their authors think 0.3 and 0.4 eV too small, and two more junctions were left out since laboratories disagree. Its mean error was 0.58 eV in a value, more than the measured values' mean size of 0.34 eV, and 0.43 eV in a change between two junctions, which beats predicting no change (0.73 eV) only through one of the five. Two barriers calculated as 1.1 eV were measured as 0.16 and 0.30 eV, and one calculated as −0.54 eV as 0.15 eV. HSE06, which hadn't been chosen beforehand, did better on the same five, with 0.37 eV in a value and 0.16 eV in a change. The barrier for electrons did worse than predicting no change, with a mean error of 1.2 eV on six junctions, whose values were derived from valence offsets and gaps, or from tunnelling fits that their authors call underestimates (Kim et al., 2017 and 2019; Cho et al., 2021). Alloys and the gaps are unchecked.", "properties": {"barrier for holes": {"bar": "missed, with too few cases, an error in a change of 0.43 eV, against a bar of 0.35 and 0.73 for predicting no change, and an error in a value of 0.58 eV, against a bar of 0.17", "least_change_taken_as_resolved": "0.75 eV"}}, "failed": {"barrier for electrons": "an error in a change of 0.83 eV, against a bar of 0.13 and 0.27 for predicting no change"}}, "warnings": "An alloy is one small ordered cell, the interfaces are undoped, and the atoms don't vibrate. Whether a layer could be grown, or would relax its strain, separate or take another structure, is untested. Each bulk layer keeps a centre of inversion, so a ferroelectric is calculated unpolarised. The superlattice's free planes can polarise. In five junctions with a titanate, barring their moves in the plane changed the r²SCAN line-up by up to 0.05 eV. Relaxed in the DFT code's r²SCAN, eleven alloys' lattice constants lay from 0.1% below to 0.8% above the interpolated ones, so an alloy's strains can be out by that much. Two B cations in equal amounts are in rock-salt order, whose gap may be far from a random alloy's. The layers share an AO plane at one interface and a BO₂ plane at the other, and the barriers are the mean of the two. Those planes leave no charge even where the cations' valences differ, so any electron gas is left out.", "definitions": "The barrier for electrons is the second layer's conduction edge less the first's, and that for holes is the first's valence edge less the second's. Of the four methods, the last is the result, and the only one that the check against measurements speaks of. The substrate only sets the lattice in the plane. Strain is positive under tension, against a lattice that in an alloy is interpolated linearly between calculated ones.", "barriers_from_the_first_layer_into_the_second_eV": {"r²SCAN": {"electrons": 1.155, "holes": -0.389}, "HSE06": {"electrons": 1.2, "holes": -0.595}, "dielectric-dependent hybrid": {"electrons": 1.293, "holes": -0.376}, "that hybrid with spin–orbit coupling": {"electrons": 1.2, "holes": -0.379}}, "calculated_alignment": "staggered (type II)", "layers": [{"material": "BaTiO₃", "is_an_ordered_model_of_an_alloy": false, "strains_along_the_cell_vectors_in_the_plane_percent": [0.76, 0.76], "principal_strains_in_the_plane_percent": [0.76, 0.76], "strain_along_the_growth_percent": -0.53, "mean_bonds_A": {"Ti–O": 2.004}, "mean_B_O_B_angles_degrees": {"in the plane": 179.9, "across the plane": 179.9}, "electronic_permittivity_r2scan": 6.06, "share_of_exact_exchange": 0.165, "orbitals_of_the_edges_r2scan": {"valence": {"O 2p": 1.0}, "conduction": {"Ti 3d": 1.0}}, "gap_eV": {"r²SCAN": 2.122, "HSE06": 3.172, "dielectric-dependent hybrid": 3.154, "that hybrid with spin–orbit coupling": 3.144}, "structure_before_relaxing_A": {"symbols": ["O", "O", "O", "O", "O", "O", "O", "O", "O", "O", "O", "O", "Ti", "Ti", "Ti", "Ti", "Ba", "Ba", "Ba", "Ba"], "cell": [[5.692, 0.0, 0.0], [0.0, 5.692, 0.0], [0.0, 0.0, 7.951738]], "positions": [[1.2807, 1.5653, -0.198816], [4.1267, 1.2807, 0.198816], [1.5653, 4.4113, -0.198816], [4.4113, 4.1267, 0.198816], [0.284568, 0.0, 1.987935], [2.561432, 2.846, 1.987935], [1.2807, 1.5653, 4.174685], [4.1267, 1.2807, 3.777053], [1.5653, 4.4113, 4.174685], [4.4113, 4.1267, 3.777053], [-0.284568, 0.0, 5.963804], [3.130568, 2.846, 5.963804], [0.0, 0.0, 0.0], [2.846, 2.846, 0.0], [0.0, 0.0, 3.975869], [2.846, 2.846, 3.975869], [2.846, 0.0, 1.987935], [0.0, 2.846, 1.987935], [2.846, 0.0, 5.963804], [0.0, 2.846, 5.963804]]}, "structure_after_relaxing_A": {"symbols": ["O", "O", "O", "O", "O", "O", "O", "O", "O", "O", "O", "O", "Ti", "Ti", "Ti", "Ti", "Ba", "Ba", "Ba", "Ba"], "cell": [[5.692, 0.0, 0.0], [0.0, 5.692, 0.0], [0.0, 0.0, 7.945644]], "positions": [[1.422488, 1.423542, 7.943886], [4.268488, 1.422458, 0.001758], [1.423512, 4.269542, 7.943886], [4.269512, 4.268458, 0.001758], [0.002284, 0.0001, 1.986411], [2.843716, 2.8461, 1.986411], [1.422488, 1.423542, 3.97458], [4.268488, 1.422458, 3.971064], [1.423512, 4.269542, 3.97458], [4.269512, 4.268458, 3.971064], [5.689716, -0.0001, 5.959233], [2.848284, 2.8459, 5.959233], [-0.0, 0.0, 0.0], [2.846, 2.846, 0.0], [-0.0, -0.0, 3.972822], [2.846, 2.846, 3.972822], [2.846111, -5e-05, 1.986411], [-0.000111, 2.84595, 1.986411], [2.845889, 5e-05, 5.959233], [0.000111, 2.84605, 5.959233]]}}, {"material": "Sr₀.₅Pb₀.₅Sn₀.₇₅Ti₀.₂₅O₃", "is_an_ordered_model_of_an_alloy": true, "strains_along_the_cell_vectors_in_the_plane_percent": [0.0, 0.0], "principal_strains_in_the_plane_percent": [0.0, 0.0], "strain_along_the_growth_percent": 0.01, "mean_bonds_A": {"Sn–O": 2.058, "Ti–O": 1.979}, "mean_B_O_B_angles_degrees": {"in the plane": 162.2, "across the plane": 162.3}, "electronic_permittivity_r2scan": 5.04, "share_of_exact_exchange": 0.198, "orbitals_of_the_edges_r2scan": {"valence": {"O 2s": 0.005, "O 2p": 0.709, "Sn 5p": 0.009, "Pb 6s": 0.274}, "conduction": {"O 2s": 0.05, "O 2p": 0.061, "Sn 5s": 0.009, "Sn 5p": 0.05, "Ti 3d": 0.69, "Sr 5s": 0.013, "Pb 6p": 0.125}}, "gap_eV": {"r²SCAN": 2.888, "HSE06": 3.778, "dielectric-dependent hybrid": 4.072, "that hybrid with spin–orbit coupling": 3.965}, "structure_before_relaxing_A": {"symbols": ["O", "O", "O", "O", "O", "O", "O", "O", "O", "O", "O", "O", "Sn", "Sn", "Sn", "Ti", "Sr", "Pb", "Sr", "Pb"], "cell": [[5.692, 0.0, 0.0], [0.0, 5.692, 0.0], [0.0, 0.0, 8.049]], "positions": [[1.2807, 1.5653, -0.201243], [4.1267, 1.2807, 0.201243], [1.5653, 4.4113, -0.201243], [4.4113, 4.1267, 0.201243], [0.284575, 0.0, 2.01225], [2.561425, 2.846, 2.01225], [1.2807, 1.5653, 4.225743], [4.1267, 1.2807, 3.823257], [1.5653, 4.4113, 4.225743], [4.4113, 4.1267, 3.823257], [-0.284575, 0.0, 6.03675], [3.130575, 2.846, 6.03675], [0.0, 0.0, 0.0], [2.846, 2.846, 0.0], [0.0, 0.0, 4.0245], [2.846, 2.846, 4.0245], [2.846, 0.0, 2.01225], [0.0, 2.846, 2.01225], [2.846, 0.0, 6.03675], [0.0, 2.846, 6.03675]]}, "structure_after_relaxing_A": {"symbols": ["O", "O", "O", "O", "O", "O", "O", "O", "O", "O", "O", "O", "Sn", "Sn", "Sn", "Ti", "Sr", "Pb", "Sr", "Pb"], "cell": [[5.692, 0.0, 0.0], [0.0, 5.692, 0.0], [0.01639, -0.03165, 8.049689]], "positions": [[1.241315, 1.590241, 7.757503], [4.030856, 1.187389, 0.199928], [1.677535, 4.472961, 7.849762], [4.467075, 4.070109, 0.292186], [0.338354, 0.058288, 2.017571], [2.564671, 2.833311, 2.067726], [1.428339, 1.474329, 4.268981], [4.171215, 1.368018, 3.834162], [1.537175, 4.292333, 4.215528], [4.280051, 4.186021, 3.780709], [5.370036, -0.089938, 6.032119], [3.143719, 2.827039, 5.981963], [0.0, 0.0, 0.0], [2.846, 2.846, 0.0], [0.008195, -0.015825, 4.024845], [2.854195, 2.830175, 4.024845], [2.867104, -0.092466, 2.059047], [-0.023671, 2.784118, 2.07216], [2.841286, 0.060816, 5.990643], [0.040061, 2.876232, 5.977529]]}}], "superlattice": {"thicknesses_A": {"BaTiO₃": 21.9, "Sr₀.₅Pb₀.₅Sn₀.₇₅Ti₀.₂₅O₃": 26.2}, "atoms_held": [1, 3, 6, 8, 11, 14, 17, 20, 23, 26, 29, 31, 34, 36, 39, 42, 45, 48, 51, 53, 56, 59, 63, 66, 70, 73, 76, 79, 82, 85, 89, 92, 95, 98, 102, 105, 108, 111, 115, 118], "structure_before_relaxing_A": {"symbols": ["O", "O", "O", "O", "O", "O", "O", "O", "O", "O", "O", "O", "O", "O", "O", "O", "O", "O", "O", "O", "O", "O", "O", "O", "O", "O", "O", "O", "O", "O", "O", "O", "O", "Ti", "Ti", "Ti", "Ti", "Ti", "Ti", "Ti", "Ti", "Ti", "Ti", "Ti", "Ba", "Ba", "Ba", "Ba", "Ba", "Ba", "Ba", "Ba", "Ba", "Ba", "Ba", "O", "O", "O", "O", "O", "O", "O", "O", "O", "O", "O", "O", "O", "O", "O", "O", "O", "O", "O", "O", "O", "O", "O", "O", "O", "O", "O", "O", "O", "O", "O", "O", "O", "O", "O", "O", "O", "O", "O", "Sn", "Sn", "Sn", "Sn", "Sn", "Sn", "Sn", "Sn", "Sn", "Sn", "Ti", "Ti", "Ti", "Sr", "Sr", "Sr", "Pb", "Pb", "Pb", "Sr", "Sr", "Sr", "Sr", "Pb", "Pb", "Pb"], "cell": [[5.692, 0.0, 0.0], [0.0, 5.692, 0.0], [0.053267, -0.102862, 48.01201]], "positions": [[1.475756, 1.32068, 48.010252], [1.422488, 1.423542, 7.943886], [1.422488, 1.423542, 15.88953], [4.268488, 1.422458, 7.947402], [4.268488, 1.422458, 15.893046], [1.47678, 4.16668, 48.010252], [1.423512, 4.269542, 7.943886], [1.423512, 4.269542, 15.88953], [4.269512, 4.268458, 7.947402], [4.269512, 4.268458, 15.893046], [0.002284, 0.0001, 1.986411], [5.694284, 0.0001, 9.932055], [5.694284, 0.0001, 17.877699], [2.843716, 2.8461, 1.986411], [2.843716, 2.8461, 9.932055], [2.843716, 2.8461, 17.877699], [1.422488, 1.423542, 3.97458], [1.422488, 1.423542, 11.920224], [1.422488, 1.423542, 19.865868], [4.268488, 1.422458, 3.971064], [4.268488, 1.422458, 11.916708], [4.268488, 1.422458, 19.862352], [1.423512, 4.269542, 3.97458], [1.423512, 4.269542, 11.920224], [1.423512, 4.269542, 19.865868], [4.269512, 4.268458, 3.971064], [4.269512, 4.268458, 11.916708], [4.269512, 4.268458, 19.862352], [5.689716, -0.0001, 5.959233], [5.689716, -0.0001, 13.904877], [2.848284, 2.8459, 5.959233], [2.848284, 2.8459, 13.904877], [2.848284, 2.8459, 21.850521], [0.0, -0.0, 0.0], [5.692, -0.0, 7.945644], [5.692, -0.0, 15.891288], [2.846, 2.846, 7.945644], [2.846, 2.846, 15.891288], [5.692, -0.0, 3.972822], [5.692, -0.0, 11.918466], [5.692, -0.0, 19.86411], [2.846, 2.846, 3.972822], [2.846, 2.846, 11.918466], [2.846, 2.846, 19.86411], [2.846111, -5e-05, 1.986411], [2.846111, -5e-05, 9.932055], [2.846111, -5e-05, 17.877699], [5.691889, 2.84595, 1.986411], [5.691889, 2.84595, 9.932055], [5.691889, 2.84595, 17.877699], [2.845889, 5e-05, 5.959233], [2.845889, 5e-05, 13.904877], [5.692111, 2.84605, 5.959233], [5.692111, 2.84605, 13.904877], [5.692111, 2.84605, 21.850521], [1.229022, 1.613978, 23.570757], [1.245412, 1.582328, 31.620446], [1.261802, 1.550678, 39.670135], [4.034953, 1.179476, 24.062871], [4.051343, 1.147826, 32.11256], [4.067733, 1.116176, 40.162249], [4.030856, 1.187389, 0.199928], [1.665242, 4.496698, 23.663016], [1.681632, 4.465048, 31.712705], [1.698022, 4.433398, 39.762394], [4.471172, 4.062196, 24.155129], [4.487562, 4.030546, 32.204818], [4.503952, 3.998896, 40.254507], [4.467075, 4.070109, 0.292186], [0.342451, 0.050375, 25.880514], [0.358841, 0.018725, 33.930203], [0.375231, -0.012925, 41.979892], [2.568768, 2.825398, 25.930669], [2.585158, 2.793748, 33.980358], [2.601548, 2.762098, 42.030047], [1.432436, 1.466416, 28.131924], [1.448826, 1.434766, 36.181613], [1.465216, 1.403116, 44.231302], [4.175312, 1.360105, 27.697105], [4.191702, 1.328455, 35.746794], [4.208092, 1.296805, 43.796483], [1.541272, 4.28442, 28.078471], [1.557662, 4.25277, 36.12816], [1.574052, 4.22112, 44.177849], [4.284148, 4.178108, 27.643652], [4.300538, 4.146458, 35.693341], [4.316928, 4.114808, 43.74303], [5.357743, 5.625799, 21.845373], [5.374133, 5.594149, 29.895062], [5.390523, 5.562499, 37.944751], [5.406913, 5.530849, 45.99444], [3.147816, 2.819126, 29.844906], [3.164206, 2.787476, 37.894595], [3.180596, 2.755826, 45.944284], [5.696097, -0.007913, 23.862943], [5.712487, -0.039563, 31.912632], [5.728877, -0.071213, 39.962321], [2.850097, 2.838087, 23.862943], [2.866487, 2.806437, 31.912632], [2.882877, 2.774787, 39.962321], [2.846, 2.846, -0.0], [5.704292, -0.023738, 27.887788], [5.720682, -0.055388, 35.937477], [5.737072, -0.087038, 43.987166], [2.858292, 2.822262, 27.887788], [2.874682, 2.790612, 35.937477], [2.891072, 2.758962, 43.987166], [2.871201, 5.591621, 25.92199], [2.887591, 5.559971, 33.971679], [2.903981, 5.528321, 42.021368], [5.672426, 2.776205, 25.935103], [5.688816, 2.744555, 33.984792], [5.705206, 2.712905, 42.034481], [2.828993, 0.084553, 21.803897], [2.845383, 0.052903, 29.853586], [2.861773, 0.021253, 37.903275], [2.878163, -0.010397, 45.952964], [0.044158, 2.868319, 29.840472], [0.060548, 2.836669, 37.890161], [0.076938, 2.805019, 45.93985]]}, "structure_after_relaxing_A": {"symbols": ["O", "O", "O", "O", "O", "O", "O", "O", "O", "O", "O", "O", "O", "O", "O", "O", "O", "O", "O", "O", "O", "O", "O", "O", "O", "O", "O", "O", "O", "O", "O", "O", "O", "Ti", "Ti", "Ti", "Ti", "Ti", "Ti", "Ti", "Ti", "Ti", "Ti", "Ti", "Ba", "Ba", "Ba", "Ba", "Ba", "Ba", "Ba", "Ba", "Ba", "Ba", "Ba", "O", "O", "O", "O", "O", "O", "O", "O", "O", "O", "O", "O", "O", "O", "O", "O", "O", "O", "O", "O", "O", "O", "O", "O", "O", "O", "O", "O", "O", "O", "O", "O", "O", "O", "O", "O", "O", "O", "O", "Sn", "Sn", "Sn", "Sn", "Sn", "Sn", "Sn", "Sn", "Sn", "Sn", "Ti", "Ti", "Ti", "Sr", "Sr", "Sr", "Pb", "Pb", "Pb", "Sr", "Sr", "Sr", "Sr", "Pb", "Pb", "Pb"], "cell": [[5.692, 0.0, 0.0], [0.0, 5.692, 0.0], [0.053267, -0.102862, 48.01201]], "positions": [[1.461175, 1.254016, 47.869409], [1.422488, 1.423542, 7.943886], [1.362269, 1.394025, 15.889498], [4.268488, 1.422458, 7.947402], [4.212036, 1.452541, 15.898563], [1.454265, 4.209252, 47.892046], [1.423512, 4.269542, 7.943886], [1.364315, 4.298485, 15.887162], [4.269512, 4.268458, 7.947402], [4.212784, 4.240003, 15.897297], [0.030332, -0.006579, 1.976098], [5.694284, 0.0001, 9.932055], [5.673217, -0.003957, 17.879065], [2.802306, 2.80625, 2.015688], [2.843716, 2.8461, 9.932055], [2.796902, 2.84838, 17.869367], [1.390423, 1.361453, 3.988994], [1.422488, 1.423542, 11.920224], [1.392072, 1.37073, 19.89249], [4.296965, 1.360944, 3.965119], [4.268488, 1.422458, 11.916708], [4.221911, 1.456275, 19.830906], [1.444125, 4.210234, 3.982994], [1.423512, 4.269542, 11.920224], [1.375026, 4.302663, 19.896654], [4.23344, 4.205993, 3.959607], [4.269512, 4.268458, 11.916708], [4.19, 4.262749, 19.848712], [5.684564, -0.018999, 5.970572], [5.689716, -0.0001, 13.904877], [2.848456, 2.828785, 5.964203], [2.848284, 2.8459, 13.904877], [2.8886, 2.807917, 21.805067], [-0.021832, 0.033115, -0.046504], [5.692, 0.0, 7.945644], [5.81714, 0.000217, 15.889845], [2.846, 2.846, 7.945644], [2.970098, 2.847631, 15.897355], [5.695246, 0.128156, 3.961103], [5.692, 0.0, 11.918466], [5.817574, 0.004815, 19.856454], [2.837989, 2.970388, 3.982908], [2.846, 2.846, 11.918466], [2.979139, 2.851002, 19.8641], [2.840269, 0.016871, 1.983746], [2.846111, -5e-05, 9.932055], [2.893626, 0.002704, 17.871065], [5.683909, 2.88196, 1.976329], [5.691889, 2.84595, 9.932055], [5.742081, 2.847724, 17.872913], [2.846449, 0.022766, 5.975147], [2.845889, 5e-05, 13.904877], [5.688466, 2.868959, 5.974239], [5.692111, 2.84605, 13.904877], [5.7233, 2.863841, 21.802849], [1.195311, 1.643689, 23.840114], [1.245412, 1.582328, 31.620446], [1.284914, 1.530273, 39.650116], [4.012296, 1.150052, 23.935223], [4.051343, 1.147826, 32.11256], [4.082181, 1.128914, 40.172104], [4.293276, 1.373197, -0.013568], [1.693128, 4.522875, 23.714717], [1.681632, 4.465048, 31.712705], [1.691019, 4.422878, 39.754836], [4.490515, 4.042752, 24.026786], [4.487562, 4.030546, 32.204818], [4.49012, 4.011765, 40.251229], [4.305148, 4.291337, 0.013541], [0.244113, 0.043031, 25.894392], [0.358841, 0.018725, 33.930203], [0.373946, -0.074781, 41.976835], [2.591308, 2.854888, 25.939444], [2.585158, 2.793748, 33.980358], [2.683847, 2.768841, 42.02922], [1.400556, 1.463409, 28.092393], [1.448826, 1.434766, 36.181613], [1.509812, 1.389509, 44.181643], [4.153089, 1.378505, 27.727925], [4.191702, 1.328455, 35.746794], [4.227026, 1.275996, 43.834572], [1.476842, 4.257943, 28.07712], [1.557662, 4.25277, 36.12816], [1.633135, 4.242599, 44.135172], [4.199104, 4.234347, 27.714378], [4.300538, 4.146458, 35.693341], [4.401239, 4.075461, 43.799625], [5.554196, 5.690805, 21.794016], [5.37165, 5.631627, 29.905525], [5.390523, 5.562499, 37.944751], [5.564591, 5.487326, 46.012965], [3.088236, 2.811785, 29.8483], [3.164206, 2.787476, 37.894595], [3.140214, 2.783015, 45.923019], [5.70422, -0.016326, 23.861306], [5.712487, -0.039563, 31.912632], [5.734508, -0.064567, 39.962871], [2.856034, 2.836933, 23.889934], [2.866487, 2.806437, 31.912632], [2.875344, 2.773046, 39.951671], [2.829556, 2.85128, -0.061407], [5.680375, -0.027016, 27.904189], [5.720682, -0.055388, 35.937477], [5.760612, -0.071532, 43.986518], [2.913004, 2.847015, 27.917886], [2.874682, 2.790612, 35.937477], [2.820825, 2.73198, 43.959577], [2.851591, 5.630239, 25.908049], [2.887591, 5.559971, 33.971679], [2.910748, 5.525778, 42.03455], [5.830562, 2.734447, 25.936708], [5.688816, 2.744555, 33.984792], [5.599392, 2.769623, 42.050209], [2.904098, 0.024017, 21.757615], [2.840194, 0.049725, 29.841125], [2.861773, 0.021253, 37.903275], [2.893195, -0.073425, 45.991109], [0.112023, 2.839351, 29.828762], [0.060548, 2.836669, 37.890161], [-0.08091, 2.915434, 45.979008]]}}, "run_times": ["r²SCAN relaxation of a strained layer in the DFT code, 4 runs (20 atoms): 21 to 77 s each on 16 vCPUs (AMD EPYC, Intel Xeon).", "r²SCAN bands and permittivity of a strained layer in the DFT code, 2 runs (20 atoms): 70 to 100 s each on 16 vCPUs (AMD EPYC).", "r²SCAN, HSE06, dielectric-dependent hybrid and spin–orbit levels of a strained layer in the DFT code, 2 runs (20 atoms): 133 to 265 s each on 16 vCPUs (AMD EPYC, Intel Xeon).", "r²SCAN relaxation of the superlattice (120 atoms): 661 s on 16 vCPUs (Intel Xeon)."]}